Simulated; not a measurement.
{"formula": "Li2TlGaSe4", "space_group": "I-4", "property": "spin–orbit splittings at the band edges", "method": {"name": "r²SCAN with spin–orbit coupling", "program": "dft", "known_error": "In our tests on 11 semiconductors with no atom heavier than tellurium, r²SCAN's split-off energies were typically 5% under the measured ones (in Carrier and Wei, arXiv:cond-mat/0403409), while its gaps are usually too narrow, and its spin splittings have had only one test against measurement (Sakano et al., arXiv:1205.3005)."}, "notes": ["The bands, and so the gap, were made self-consistent with spin–orbit coupling, with no atom moved.", "The remaining notes are on the crystal's structure and ground state.", "The gap in r²SCAN+rVV10 is typically 20 to 30% too narrow, by our tests.", "With spin–orbit coupling a gap in r²SCAN+rVV10 is usually too narrow, so it needn't be nearer the real one than the gap without."], "values": {"r²SCAN_gap_without_the_coupling_eV": 1.71, "r²SCAN_gap_with_the_coupling_eV": 1.6, "valence_top_at": "Γ", "conduction_bottom_at": "Γ", "valence_split_off_energy_eV": 0.39, "valence_spin_splitting_meV": 0, "valence_spin_splitting_coefficient_α_eV_Å": "under 0.05", "conduction_spin_splitting_meV": 0, "conduction_spin_splitting_coefficient_α_eV_Å": 0.07}, "structure": {"cell": {"a": 5.902, "c": 11.414}, "sites": [["Li", "2a", 0, 0, 0], ["Li", "2c", 0, 0.5, 0.25], ["Tl", "2b", 0, 0, 0.5], ["Ga", "2d", 0, 0.5, 0.75], ["Se", "8g", 0.2286, 0.2485, 0.8666]], "relaxed_in": "r²SCAN+rVV10", "starting_structure": "a calculated one from the Open Quantum Materials Database"}, "ground_state": {"method": "r²SCAN+rVV10", "program": "dft", "energy_above_hull_meV_per_atom": 0, "magnetic_order": "none"}, "notes_on_the_results": {"notes": ["Without the coupling, the valence edge at Γ has three levels within 34 meV. With it, the second pair of levels there lies 23 meV lower than the first, and the third 405 meV lower. That fits one threefold level which the crystal field has split, with a split-off energy of 392 meV, though the levels' orbitals weren't examined.", "Without the coupling, the conduction edge isn't a threefold level that lies clear of the other bands, so it gets no split-off energy.", "Spins at the valence edge: the band's two branches lie within 1 meV of each other. Near Γ they have no splitting that is linear in k, or one with a coefficient under 0.05 eV Å. The fit gives about 0.036, which is too small to be resolved here.", "Spins at the conduction edge: the band's two branches lie within 1 meV of each other. Near Γ they part by 2αk, with a linear coefficient α of 0.07 eV Å across [0 0 1] and next to nothing along it. The spins turn the opposite way to k as k goes round the point, in Dresselhaus's pattern. Their component along any one axis makes up at most 50% of their squared length, with each direction of k weighted by its splitting squared. Rashba's pattern makes up 0% of the spins' squared length, with the same weights."]}, "run_times": {"this_property": ["r²SCAN single point, 2 runs (8 atoms): 7 s (4×4×4 k-mesh) and 18 s (200 k-points) on 4 vCPUs (Intel Xeon).", "r²SCAN single point with band energies, 2 runs (8 atoms, 4×4×4 k-mesh): 6 s (bands at 3 k-points) and 13 s (bands at 62 k-points) on 4 vCPUs (Intel Xeon).", "r²SCAN+SOC single point with band energies (8 atoms, 4×4×4 k-mesh, with a search for the band edges over many further k-points): 18 s on 16 vCPUs (Intel Xeon).", "Together these used 7.7 vCPU-minutes."]}}